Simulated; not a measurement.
{"formula": "Gd(SO4)(OH)", "space_group": "P2_1/c", "property": "refractive index and optical absorption", "method": {"name": "r²SCAN by independent particles, moved to HSE06's gap, without excitons, local fields, phonons or spin–orbit coupling", "program": "dft", "known_error": "We have no test on magnets, and in our tests on 54 other crystals with direct gaps over 1.2 eV, it missed the refractive index measured below the gap by 3% on average."}, "notes": ["In a magnet one shift for all transitions is crude, and those within an ion's own shell, which colour many such crystals, are missing. r²SCAN misplaces the f levels of Gd, so the transitions from or to them are unreliable.", "The onsets share the error of HSE06's gap. In our tests on 19 crystals other than halides to which it gave over 6 eV, HSE06 missed the measured gap, mostly an edge of absorption, by 0.65 eV on average, and was usually too narrow.", "Coordinates of k are in the reciprocal axes of the conventional cell.", "The remaining notes are on the crystal's structure and ground state.", "The gap in r²SCAN is typically 20 to 30% too narrow, by our tests.", "r²SCAN can choose the wrong magnetic order, or give one to a crystal that really has none."], "caution": "The crystal's structure or ground state is in some doubt; see the notes after the results.", "structure": {"cell": {"a": 4.413, "b": 12.254, "c": 6.953, "beta": 111.02}, "sites": [["Gd", "4e", 0.1639, 0.0618, 0.3014], ["H", "4e", 0.2128, 0.6541, -0.0206], ["S", "4e", 0.4119, 0.1475, 0.8917], ["O", "4e", 0.1982, 0.0687, 0.9511], ["O", "4e", 0.2353, 0.2503, 0.8268], ["O", "4e", 0.235, 0.5826, 0.0432], ["O", "4e", 0.2917, 0.6661, 0.431], ["O", "4e", 0.4808, 0.0991, 0.7176]], "relaxed_in": "r²SCAN", "starting_structure": "a measured one from the Crystallography Open Database"}, "values": {"refractive_index_at_long_wavelengths": 1.69, "electronic_permittivity": 2.85, "refractive_index_at_589_nm": 1.7, "refractive_index_at_589_nm_by_polarisation": {"at 28° from c": 1.69, "at 50° from a": 1.7, "along b": 1.71}, "birefringence_at_long_wavelengths": 0.017, "birefringence_at_589_nm": 0.018, "abbe_number": 92, "onset_of_direct_absorption_at_1_per_μm_eV": 7.74, "onset_above_band_gap_eV": 0.25, "onset_of_direct_absorption_at_10_per_μm_eV": 7.9, "direct_absorption_at_589_nm_per_μm": 0, "efficiency_of_an_ideal_solar_cell_0.5_μm_thick_by_direct_absorption_percent": 0.0}, "ground_state": {"method": "r²SCAN", "program": "dft", "energy_above_hull_meV_per_atom": 0, "magnetic_order": "antiferromagnetic", "kind_of_order_is_decided_in_this_method": false}, "notes_on_the_results": {"notes": ["Every transition is moved up by 2.95 eV, which makes the least direct gap 7.68 eV, as in HSE06. The band gap in HSE06 is 7.49 eV, and without phonons nothing is absorbed between the two.", "The transition across r²SCAN's least direct gap, at the zone-boundary point k = (0.5, 0.5, −0.5), is forbidden or nearly so: its Kane energy 2|p|²/m is under 0.01 eV. The first transition at that point whose mean Kane energy is 1 eV or more lies 2.16 eV higher.", "Up to 15 eV, the mean ε₂, smoothed, has peaks of 0.57 at 8.1 eV, 4.3 at 12.4 eV and 4.2 at 13.5 eV.", "The remaining notes are on the crystal's structure and ground state.", "The magnetic order is undecided, since the lowest states are too close to rank with confidence."]}, "run_times": {"this_property": ["HSE06 single point with band energies (32 atoms, 18 k-points, bands at 10 k-points, spin-polarised): 2.4 min on 16 vCPUs (AMD EPYC).", "r²SCAN single point with independent-particle optics, 2 runs (32 atoms, 108 k-points, spin-polarised): 3.3 min (1 k-point for the optics, 103 empty bands) and 39 min (131 empty bands) on 16 vCPUs (AMD EPYC).", "Together these used 12 vCPU-hours."]}}